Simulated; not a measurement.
{"formula": "Na2AgAs", "space_group": "Cmcm", "property": "Seebeck coefficient against doping and temperature", "of": {"carriers": "holes"}, "method": {"name": "Boltzmann equation at a constant relaxation time, on r²SCAN's bands with spin–orbit coupling", "program": "The DFT code and BoltzTraP2 26.3.1", "known_error": "In our only tests with gaps over 1 eV in r²SCAN, on three oxides and TiCoSb, whose gaps reach 2.2 eV, it fell short of all 14 measured coefficients, typically by a third."}, "notes": ["BoltzTraP2 interpolated the bands from 453 k-points that symmetry leaves distinct, and misses further points near the edges by about 1 meV.", "Each mass is that of one parabolic band with as many holes and the same conductivity or Seebeck coefficient. Those are of the holes alone, and count the undoped crystal's own among them.", "The values without an axis are for grains of all orientations side by side.", "While one sign of carrier conducts, the coefficient depends on how the relaxation time changes with energy, and not on its length. The second set of values has scattering in proportion to the density of states, which in doped crystals missed measurements by more, nearly always falling short, and sometimes had the wrong sign.", "The highest power factor is sought among the dopings of 10¹⁷ to 10²¹ per cm³ that give the coefficient the carriers' own sign, and leave the Fermi level within 0.5 eV of the gap.", "Doping only moves the Fermi level in the static crystal's bands, which is crude at 10²¹ per cm³. Phonon drag and polarons are left out, and whether the crystal can be so doped or so heated isn't calculated.", "The remaining notes are on the crystal's structure and ground state.", "A measured crystal that otherwise matches it is reported with a distortion to a lower symmetry, which the calculated one lacks."], "caution": "Some of these results are doubtful; see the notes after them.", "values": {"net_doping_per_cm3": [1e+18, 1e+19, 1e+20, 1e+21], "seebeck_coefficient_microvolt_per_K": {"300 K": [549, 356, 185, 49], "600 K": [657, 459, 266, 101], "900 K": [528, 515, 322, 146]}, "seebeck_coefficient_with_scattering_by_density_of_states_microvolt_per_K": {"300 K": [413, 225, 93, 26], "600 K": [559, 363, 184, 52], "900 K": [181, 427, 243, 81]}, "seebeck_coefficient_by_axis_microvolt_per_K": {"a": {"300 K": [479, 287, 130, 47], "600 K": [609, 412, 227, 101], "900 K": [482, 490, 300, 147]}, "b": {"300 K": [547, 354, 183, 59], "600 K": [673, 475, 285, 146], "900 K": [554, 565, 374, 213]}, "c": {"300 K": [578, 383, 200, 47], "600 K": [664, 466, 270, 92], "900 K": [531, 509, 314, 129]}}, "conductivity_over_relaxation_time_1e18_per_ohm_m_s": {"300 K": [0.045, 0.45, 4.3, 31], "600 K": [0.037, 0.37, 3.6, 29], "900 K": [0.037, 0.31, 3.1, 26]}, "conductivity_over_relaxation_time_by_axis_1e18_per_ohm_m_s": {"a": {"300 K": [0.035, 0.33, 2.3, 9.4], "600 K": [0.018, 0.18, 1.5, 9.4], "900 K": [0.015, 0.12, 1.2, 8.9]}, "b": {"300 K": [0.017, 0.17, 1.6, 12], "600 K": [0.014, 0.14, 1.4, 13], "900 K": [0.017, 0.14, 1.4, 14]}, "c": {"300 K": [0.083, 0.85, 9.0, 72], "600 K": [0.08, 0.8, 8.0, 64], "900 K": [0.08, 0.68, 6.6, 55]}}, "undoped_seebeck_coefficient_microvolt_per_K": {"600 K": -354, "900 K": -282}, "undoped_seebeck_coefficient_with_scattering_by_density_of_states_microvolt_per_K": {"600 K": -708, "900 K": -510}, "undoped_seebeck_coefficient_by_axis_microvolt_per_K": {"a": {"600 K": -368, "900 K": -326}, "b": {"600 K": -413, "900 K": -317}, "c": {"600 K": -340, "900 K": -264}}, "undoped_conductivity_over_relaxation_time_1e18_per_ohm_m_s": {"600 K": 0.00051, "900 K": 0.026}, "undoped_conductivity_over_relaxation_time_by_axis_1e18_per_ohm_m_s": {"a": {"600 K": 0.00024, "900 K": 0.012}, "b": {"600 K": 0.0002, "900 K": 0.012}, "c": {"600 K": 0.0011, "900 K": 0.055}}, "undoped_carriers_of_each_sign_per_cm3": {"600 K": 4200000000000000.0, "900 K": 2.4e+17}, "fermi_level_below_the_valence_band_top_eV": {"300 K": [-0.08, -0.02, 0.05, 0.2], "600 K": [-0.25, -0.13, 0.0, 0.18], "900 K": [-0.43, -0.26, -0.08, 0.15]}, "conductivity_mass_in_electron_masses": {"300 K": [0.63, 0.63, 0.65, 0.91], "600 K": [0.75, 0.75, 0.78, 0.98], "900 K": [0.9, 0.9, 0.92, 1.1]}, "seebeck_mass_in_electron_masses": {"300 K": [1.5, 1.6, 1.8, 1.6], "600 K": [1.8, 1.8, 1.8, 1.8], "900 K": [1.9, 1.9, 1.9, 2.0]}, "highest_power_factor_over_relaxation_time_1e10_W_per_m_K2_s": {"300 K": 16, "600 K": 34, "900 K": 55}, "doping_at_that_power_factor_per_cm3": {"300 K": 2e+20, "600 K": 4e+20, "900 K": 9e+20}, "seebeck_coefficient_at_that_power_factor_microvolt_per_K": {"300 K": 144, "600 K": 160, "900 K": 153}, "gap_of_these_bands_eV": 1.01}, "structure": {"cell": {"a": 8.776, "b": 7.395, "c": 5.595}, "sites": [["Na", "8g", 0.1765, 0.355, 0.25], ["Ag", "4a", 0, 0, 0], ["As", "4c", 0, 0.7135, 0.25]], "relaxed_in": "r²SCAN", "starting_structure": "a measured one from the Crystallography Open Database"}, "ground_state": {"method": "r²SCAN", "program": "dft", "energy_above_hull_meV_per_atom": 0, "magnetic_order": "none"}, "notes_on_the_results": {"notes": ["The undoped crystal's own electrons and holes change the coefficient by 10 μV/K or more up to 10¹⁸ per cm³ at 900 K, and the second set's often at heavier doping and lower temperature too. Those values hang on the gap, and on giving electrons and holes the same relaxation time. r²SCAN usually makes a gap too narrow. HSE06 gives these bands a gap of 1.22 eV.", "The bands have a gap of 1.01 eV, against a gap of 1.03 eV without spin–orbit coupling.", "Within 0.3 eV of their top, the valence bands have maxima at the zone-boundary point k = (1, 0, 0) (one valley), at a point near k = (0.01, 0.54, 0) (2 valleys, 0.05 eV lower) and at a point near k = (0, 0.72, 0) (2 valleys, 0.21 eV lower). Here k is in the reciprocal axes of the conventional cell. Valleys with a barrier of under 15 meV between them count as one.", "The undoped values hang on the gap, and the coefficient above all on the assumption that electrons and holes have the same relaxation time. At 600 K they hold only for a perfect crystal, since a real one's defects can outnumber so few carriers. At 300 K the gap is too wide for the sums to give them.", "The remaining notes are on the crystal's structure and ground state.", "The crystal's relaxation began in space group C222_1 with 8 atoms in the primitive cell, and ended within 0.03 Å of the higher symmetry of space group Cmcm.", "At its size, the gap in r²SCAN is typically 20 to 40% too narrow, by our tests, and can be under half the real one."]}, "run_times": {"this_property": ["r²SCAN+SOC single point with band energies, 4 runs (8 atoms, 48 k-points): from 12 s (bands at 45 k-points) to 32 s (bands at 171 k-points) on 16 vCPUs (AMD EPYC), summing to 95 s.", "BoltzTraP2, band interpolation and Boltzmann transport (8 atoms, 8 bands, 453 irreducible k-points): 15 s on 4 vCPUs (AMD EPYC).", "BoltzTraP2, band interpolation and search for valleys (8 atoms, 8 bands, 453 irreducible k-points): 13 s on 4 vCPUs (AMD EPYC).", "Together these used 27 vCPU-minutes."]}}